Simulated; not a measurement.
{"material": "amorphous Si₇₁P₁₈Li₁₁ oxide", "nominal_atomic_percent": {"Li": 3.76, "O": 65.81, "P": 6.15, "Si": 24.27}, "how_its_cells_were_made": "The learned potential PET-MAD-S 1.6 cooled 6 melts of about 100 atoms (starting temperature 4200 to 4500 K) at 120 K/ps, with its pressure corrected to DFT's, to 45% of their starting temperature, and then to 300 K in a few ps. VASP, in r²SCAN+rVV10 without spin, then relaxed each glass's atoms and volume at 0 K. Springs kept the hot anions from pairing. So fast a quench leaves more disorder than a real glass has, and the composition may really crystallise or unmix.", "cell": "Number 2 of 6. One cell's values scatter about the glass's.", "atoms_in_the_cell": {"Li": 4, "O": 65, "P": 6, "Si": 24}, "structure": {"method": "A learned potential's quench, last relaxed in r²SCAN+rVV10 by our DFT code.", "cubic_cell_side_angstrom": 11.245, "positions_angstrom": {"Li": [[0.13, 10.21, 1.3], [5.29, 9.64, 8.77], [10.51, 6.8, 0.59], [9.61, 3.06, 8.34]], "O": [[6.47, 8.12, 8.67], [3.58, 6.72, 6.86], [0.99, 2.93, 10.93], [11.19, 1.19, 9.02], [10.26, 8.88, 0.77], [1.31, 10.01, 4.81], [8.02, 3.03, 2.37], [7.25, 6.32, 6.64], [1.68, 3.08, 8.32], [0.75, 4.91, 3.55], [8.13, 4.34, 4.69], [1.85, 3.81, 5.77], [0.58, 7.51, 4.18], [5.54, 1.76, 6.26], [3.17, 8.22, 4.74], [5.56, 8.96, 10.84], [3.04, 3.43, 3.4], [8.07, 8.48, 10.57], [3.46, 9.88, 8.06], [6.51, 6.55, 10.67], [7.09, 4.11, 10.54], [4.04, 0.44, 0.21], [5.35, 6.49, 4.81], [1.6, 0.06, 0.88], [4.81, 1.51, 3.66], [10.18, 1.43, 2.61], [1.35, 5.59, 7.72], [10.03, 10.66, 7.43], [7.98, 8.13, 1.92], [6.26, 10.87, 7.49], [8.44, 4.04, 7.06], [2.34, 1.02, 9.84], [1.11, 0.5, 6.8], [0.4, 5.39, 0.06], [7.37, 5.62, 2.54], [8.19, 5.74, 9.01], [1.31, 8.02, 6.6], [5.71, 10.76, 4.95], [8.09, 9.93, 5.83], [4.59, 2.74, 1.42], [7.82, 7.44, 4.38], [0.98, 1.3, 4.3], [6.83, 2.12, 8.61], [0.95, 9.95, 8.73], [4.91, 2.69, 10.15], [8.89, 1.55, 0.35], [10.25, 5.6, 5.35], [6.49, 1.12, 0.43], [9.86, 6.48, 2.88], [9.95, 0.26, 4.92], [2.7, 9.83, 10.45], [10.09, 2.89, 4.78], [10.76, 3.74, 6.97], [5.76, 3.88, 3.49], [2.97, 5.74, 4.48], [8.82, 5.8, 0.2], [8.19, 1.18, 6.64], [5.98, 8.49, 6.1], [7.92, 0.04, 9.83], [3.28, 0.51, 5.46], [6.03, 4.51, 8.22], [2.25, 7.84, 8.97], [10.33, 3.58, 1.15], [10.21, 3.79, 9.87], [8.1, 10.55, 1.01]], "P": [[6.58, 8.13, 10.15], [7.74, 5.57, 10.49], [2.39, 9.39, 8.95], [11.06, 4.06, 11.07], [7.85, 0.44, 11.23], [2.6, 0.07, 11.05]], "Si": [[6.69, 1.21, 7.29], [9.08, 11.13, 6.21], [1.7, 0.26, 5.31], [8.26, 6.91, 2.91], [6.66, 7.18, 5.45], [1.58, 8.44, 5.04], [2.12, 6.98, 7.53], [2.11, 4.41, 4.28], [7.44, 5.16, 7.66], [6.15, 3.38, 9.37], [0.18, 11.2, 7.98], [1.06, 4.08, 7.17], [1.17, 2.16, 9.52], [6.51, 9.98, 6.11], [9.33, 2.43, 1.65], [9.51, 4.14, 5.72], [10.61, 1.53, 4.16], [4.81, 0.84, 5.1], [10.98, 6.12, 4.01], [4.54, 2.95, 3.02], [3.84, 6.82, 5.24], [5.02, 1.77, 0.24], [8.68, 9.0, 0.76], [7.34, 4.19, 3.31]]}}, "density": {"method": "The volume that VASP's r²SCAN+rVV10 gave after the learned potential's quench.", "known_error": "It was 4% from the measured density (root mean square) in 45 oxide glasses and dense films.", "g_per_cm3": 2.25}, "thermal_conductivity": {"method": "Calculated by the harmonic theory of Allen and Feldman, in r²SCAN+rVV10 without spin, by our plane-wave PAW DFT code. That relaxed the cell's atoms again at its volume, to 0.003 eV/Å, and found its force constants by perturbation theory, at 500 eV and Γ. They were interpolated to 4×4×4 wavevectors, with the long-ranged forces of the Born charges. A mode's diffusivity sums its couplings to the others by the heat flux, and we gave that sum's delta function a Gaussian's standard deviation of 1.5 meV, which is four spacings of the lower half of the modes. The modes have Bose–Einstein statistics, and the structure is frozen at every temperature. Anharmonicity, the long free paths of sound waves, any electrons' heat and a film's interfaces are left out.", "known_error": "It usually reads low, and it failed its check on films. For about 55 bulk oxide glasses at room temperature, it gave a median 0.8 of the measured value, and 0.65 to 1.1 for eight in ten. About a quarter of those were measured as diffusivities, which we multiplied by our own heat capacities. For 19 oxide and nitride films the median was 0.8 too, but that range was 0.5 to 1.6, and it predicted the changes between one laboratory's films no better than assuming none. In–Zn and In–Ga–Zn oxides read 0.45 to 0.75, and no oxide of Hf or Zr could be checked. Other temperatures are nearly unchecked, and the cold values can be much lower still, as Si₃N₄'s was at 100 K.", "at_300_k_w_per_m_k": 0.809, "along_x_y_and_z_at_300_k_w_per_m_k": [0.89, 0.848, 0.689], "by_temperature_w_per_m_k": {"100 K": 0.391, "150 K": 0.548, "200 K": 0.662, "250 K": 0.746, "300 K": 0.809, "400 K": 0.897, "500 K": 0.953, "600 K": 0.989}}, "dielectric_response": {"method": "Perturbation theory in r²SCAN+rVV10 by our DFT code, on a shifted 2×2×2 mesh, with the ions' part from the harmonic modes at Γ. One soft mode can dominate that part in a cell.", "known_error": "These weren't themselves checked against measurements. In 356 oxide cells both constants were a median 2% above those of a method in VASP, whose static constant erred by about 25% against measured oxides. That one was 1.6 to 1.8 times too high for five of nine films with much La or Zr, and only 0.4 to 0.6 of the four highest measured constants, those of Nb₂O₅, SrTa₂O₆, LaLuO₃ and a bismuth borate.", "electronic_dielectric_constant": 2.17, "static_dielectric_constant": 4.38, "mean_born_charges_e": {"Li": 1.07, "O": -1.56, "P": 3.33, "Si": 3.22}}, "run_times": ["r²SCAN+rVV10 relaxation, perturbation theory with a field and Allen–Feldman sums in our DFT code (99 atoms): 394 s on 16 vCPUs (AMD EPYC)."]}